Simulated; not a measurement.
{"formula": "Na3AlF6", "space_group": "P2_1/c", "property": "relaxed structure and ground state", "method": {"name": "HSEsol", "program": "dft", "in_general": "The crystal is relaxed with density functional theory in a plane-wave PAW code, using HSEsol, a hybrid of PBEsol with a quarter of exact exchange at short range, with spin. DFT starts from a learned potential's guess (PET-MAD or PET-OMat) where that lies near the starting structure, and from the starting structure too where the guess goes far. A few collinear magnetic orders are tried wherever a moment survives, and the relaxation keeps the starting symmetry unless such an order lowers it. All this is at 0 K, for perfectly ordered crystals, without zero-point energy, spin–orbit coupling, a Hubbard U or long-range dispersion forces. Here r²SCAN relaxes each crystal first and searches its magnetic orders. HSEsol then relaxes it again on a coarser k-mesh, and its energy is corrected to the usual mesh by the change that r²SCAN shows between the two. In HSE06, where we tested it, that leaves an error of about 2 meV per atom in an insulator, and up to 20 in a metal. Where both functionals give a crystal no moments and a gap of over 0.15 eV, and r²SCAN shows that the coarser mesh displaces its structure, that is corrected in the same way.", "caveats": ["HSEsol keeps HSE06's screening length, which HSE06's authors chose partly by its agreement with 13 solids' measured band gaps, and this crystal may have been among them."]}, "structure": {"cell": {"a": 5.35, "b": 5.566, "c": 9.36, "beta": 124.66}, "sites": [["Na", "2a", 0, 0, 0], ["Na", "4e", 0.2295, 0.0561, 0.7464], ["Al", "2d", 0.5, 0, 0.5], ["F", "4e", 0.1788, 0.1751, 0.4516], ["F", "4e", 0.2683, 0.7322, 0.4329], ["F", "4e", 0.39, 0.0487, 0.281]], "relaxed_in": "HSEsol", "starting_structure": "a measured one from the Crystallography Open Database", "before_relaxation": {"space_group": "P2_1/c", "cell": {"a": 5.405, "b": 5.593, "c": 9.448, "beta": 124.71}, "sites": [["Na", "2a", 0, 0, 0], ["Na", "4e", 0.2344, 0.052, 0.7482], ["Al", "2d", 0.5, 0, 0.5], ["F", "4e", 0.1785, 0.1765, 0.453], ["F", "4e", 0.2715, 0.7285, 0.4362], ["F", "4e", 0.3848, 0.0436, 0.2818]]}}, "values": {"volume_Å3_per_atom": 11.46, "density_g_per_cm3": 3.04, "formation_energy_eV_per_atom": -3.295, "band_gap_eV": 9.29, "least_direct_gap_eV": 9.35, "magnetic_order": "none"}, "measured": ["Measured at an unlisted temperature: a = 5.405 Å, b = 5.593 Å, c = 9.448 Å and β = 124.71° (Ross et al., Journal of Solid State Chemistry, 2003; COD 9012281). The relaxed volume is 2.4% smaller. In the measured cell, the relaxed fractional coordinates put every atom within 0.05 Å of its measured place."], "notes_on_the_results": {"notes": ["Relaxed Na₃AlF₆: space group P2_1/c, 20 atoms in the primitive cell, 11.46 Å³ per atom, 3.04 g/cm³", "Neighbours: Na1 has 6 F (2 at 2.21, 2 at 2.26 and 2 at 2.27 Å) [NaF₆ octahedron, angles 85 to 95°]. Na2 has 8 F at 2.27 to 2.83 Å [1 more F at 3.23 Å]. Al has 6 F (4 at 1.80 and 2 at 1.81 Å) [AlF₆ octahedron]. F1 has 1 Al at 1.80 Å and 4 Na (2 at 2.21 to 2.29 and 2 at 2.57 to 2.70 Å). F2 has 1 Al at 1.81 Å and 4 Na (3 at 2.27 to 2.49 and 1 at 2.83 Å). F3 has 1 Al at 1.80 Å and 3 Na (1 at 2.26, 1 at 2.27 and 1 at 2.32 Å). The shortest Na–Na distance is 3.12 Å and Na–Al 3.15 Å.", "Formation energy: −3.295 eV per atom, from bcc Na (space group Im-3m), fcc Al (space group Fm-3m) and F₂ molecules.", "Magnetism: no moments.", "r²SCAN had relaxed the crystal to 11.53 Å³ per atom.", "Band gap (HSEsol): 9.29 eV, indirect, from the zone-boundary point k = (0.5, 0, 0) to Γ. The least direct gap is 9.35 eV, at Γ. On this structure r²SCAN's gap is 8.01 eV, and its least direct gap is 8.07 eV. Here k is in the reciprocal axes of the conventional cell."]}, "run_times": {"this_calculation": ["r²SCAN single point, 2 runs (20 atoms): 5 s (18 k-points) and 21 s (36 k-points, spin-polarised) on 4 vCPUs (AMD EPYC).", "r²SCAN single point, 2 runs (20 atoms, 180 k-points): 7 to 11 s each on 16 vCPUs.", "r²SCAN relaxation (20 atoms, 36 k-points, 4 steps): 9 s on 16 vCPUs (AMD EPYC).", "HSEsol relaxation (20 atoms, 18 k-points, 4 steps): 1.7 min on 16 vCPUs (AMD EPYC).", "r²SCAN single point with band energies (20 atoms, 36 k-points, bands at 97 k-points): 5 s on 16 vCPUs (AMD EPYC).", "r²SCAN single point with band energies (20 atoms, 36 k-points, bands at 20 k-points): 9 s on 4 vCPUs (AMD EPYC).", "HSEsol single point (20 atoms, 24 k-points): 23 s on 16 vCPUs (AMD EPYC).", "Together these used 44 vCPU-minutes."]}}